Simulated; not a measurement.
{"formula": "Y2MgPd9", "space_group": "P4/mmm", "property": "optical response and colour of a metal", "method": {"name": "r²SCAN", "program": "dft", "known_error": "In our tests on 21 metals, its reflectance near 633 nm missed the measured one by 4 percentage points in the median, but by 19 to 28 in copper, TiN and AuAl₂, and in an earlier test by 38 in VN."}, "notes": ["The spectrum is that of independent particles, without local fields or spin–orbit coupling. The free electrons' damping isn't calculated, but taken as 0.1 eV. The transitions between bands are smeared by 0.1 eV, and their lifetimes, which would smooth peaks and dips, are left out.", "A reflectance is a flat surface's at normal incidence, and the colour is that of its mirror reflection in daylight. They and ε are means over polarisations. The film is free-standing and has that mean ε, and the sunlight is AM1.5G. The sphere is far smaller than the wavelength, and a value for a range is a mean over photon energy.", "The lowest plasmon is taken as the first energy at which ε₁ rises through zero with an ε₂ under 2, or under 5 if that zero is sharp. The strongest peak of energy loss can lie far higher. Over 8 eV ε₁ often grazes zero, so the plasmon can be many eV wide, and another zero could have counted. Its energy hasn't been tested against measurement."], "structure": {"cell": {"a": 4.064, "c": 12.02}, "sites": [["Y", "2g", 0, 0, 0.3268], ["Mg", "1a", 0, 0, 0], ["Pd", "1c", 0.5, 0.5, 0], ["Pd", "2e", 0, 0.5, 0.5], ["Pd", "2h", 0.5, 0.5, 0.33], ["Pd", "4i", 0, 0.5, 0.1567]], "relaxed_in": "r²SCAN", "starting_structure": "a calculated one from the Alexandria database"}, "values": {"unscreened_plasma_energy_of_free_electrons_eV": 4.17, "least_unscreened_plasma_energy_over_polarisations_eV": 3.5, "polarisation_of_plasmon_and_onset": "across c", "lowest_plasmon_eV": 9.06, "interband_onset_eV": null, "reflectance_percent": {"450 nm": 58, "550 nm": 51, "633 nm": 43, "650 nm": 43}, "permittivity_at_633_nm": {"ε1": 9.3, "ε2": 15}, "interband_ε2": {"0.5 eV": 41, "0.75 eV": 27, "1 eV": 19, "1.25 eV": 11, "1.5 eV": 13, "2 eV": 15, "3 eV": 16, "5 eV": 7.8}, "colour_CIELAB": {"L*": 76, "a*": -5, "b*": -8, "C*": 9}, "sunlight_absorbed_by_an_opaque_piece_percent": 46, "daylight_through_a_10_nm_film_percent": 20, "width_of_hyperbolic_range_eV": 0.0, "absorption_of_a_small_sphere_in_water_um2_per_um3": {"400 to 700 nm": 11, "700 to 1350 nm": 7.9}, "mean_interband_ε2_from_800_to_2500_nm": 20}, "ground_state": {"method": "r²SCAN", "program": "dft", "energy_above_hull_meV_per_atom": 13, "magnetic_order": "none"}, "notes_on_the_results": {"notes": ["The free electrons' plasma energy is 4.17 eV (4.5 across c and 3.5 along c). The plasmon is given for light polarised across c, where the crystal conducts best. That polarisation's ε₁ first rises through zero at 1.30 eV, but with an ε₂ of 10 that is too damped to count as a plasmon. The lowest zero that is sharp, or has little loss, is the plasmon at 9.06 eV.", "Up to 8 eV, the mean ε₂ of the transitions between bands has a local peak of 28 at 2.4 eV. For light polarised across c, the ε₂ of the transitions between bands is already over 1 at 0.3 eV, the lowest energy that is looked at, so no onset is given. A clear window, in which it stays under 1 just above the plasmon, is looked for only where the plasmon lies under 5 eV.", "Between 0.5 and 5 eV, a small sphere of it in water absorbs with its most prominent peak at 1.28 eV, where its cross-section for each volume is 12 μm² per μm³ and ε is −1.2 + 10i for the polarisation that absorbs most. By 5 eV that cross-section has risen further, to 67. The sphere's plasmon needs ε₁ near −3.5 and a small ε₂.", "From 2.48 eV to 2.54 eV, ε₁ is negative for one polarisation and positive for another. But to count as hyperbolic it has to be larger in size than ε₂ in both, and no such range is 0.05 eV wide. Within that stretch it comes nearest at 2.51 eV, where ε is 1.6 + 27i across c and −1.6 + 27i along c."]}, "run_times": {"this_property": ["r²SCAN single point with independent-particle optics (12 atoms, 288 k-points, 214 bands, k·p interpolation between the k-points): 4.1 min on 4 vCPUs (AMD EPYC)."]}}